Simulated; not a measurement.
{"formula": "CoIr", "space_group": "Pmmn", "property": "magnetocrystalline anisotropy and orbital moments", "method": {"name": "r²SCAN with spin–orbit coupling, in the projected form, by second variation, summed by tetrahedra", "program": "dft", "known_error": "On 20 ferromagnetic metals in our tests, given their measured structures and orders, it had the measured easy direction for 16 and the anisotropy constant within a factor of two for 10, but another order can reverse its sign. r²SCAN has no unique form for spins that can tilt. On 60 random magnets with small cells, in the DFT code but with smearing, older PAW data and coarser k-meshes, the spin–orbit part in its multicollinear form, which we trust less, differed from the projected form's by a median of 21%, and had the other sign for 6. In the projected form, second variation came within 10% of self-consistent runs for 56 of the 58 of those that had both."}, "notes": ["The anisotropy field is 2K/M, the magnetic hardness is √(K/μ₀M²), and the bound on the energy product is for a coercivity as large as that field.", "With so heavy an element, second variation can be a third off a self-consistent result.", "The anisotropy is for 0 K, and includes the dipolar energy. We haven't tested the orbital moments against measurements.", "The remaining notes are on the crystal's structure and ground state.", "r²SCAN puts the magnetic metals Cr, Fe and Co too low in energy beside many of their compounds, so one that has been made can seem unstable, most of all where that element is among its competing phases.", "r²SCAN can give a metal moments that are too large, or that the real one lacks, and can choose the wrong order."], "caution": "The crystal's structure or ground state is in some doubt; see the notes after the results.", "values": {"anisotropy_constant_MJ_per_m3": 7.83, "anisotropy_energy_meV_per_magnetic_atom": 1.3, "easy_axis": "c", "hard_axis": "a", "direction_is_clear_of_the_k_point_error": true, "anisotropy_field_T": 19, "magnetic_hardness_parameter": 3.07, "bound_on_the_energy_product_kJ_per_m3": 207, "spin_magnetisation_T": 1.02, "orbital_moments_μB": {"spins along c": {"Co": 0.096, "Ir": 0.008}, "spins along b": {"Co": 0.095, "Ir": 0.045}}}, "structure": {"origin_choice": 2, "cell": {"a": 2.668, "b": 4.251, "c": 4.517}, "sites": [["Co", "2a", 0.25, 0.25, 0.0776], ["Ir", "2b", 0.25, 0.75, 0.4166]], "relaxed_in": "r²SCAN", "starting_structure": "a calculated one from the Alexandria database"}, "ground_state": {"method": "r²SCAN", "program": "dft", "energy_above_hull_meV_per_atom": 29, "magnetic_order": "ferromagnetic"}, "notes_on_the_results": {"notes": ["Spin–orbit coupling is added to the collinear state by second variation. In r²SCAN the spin moments within atomic spheres are Co 2.06, Ir 0.33 μB. The magnetic atoms are taken to be those of Co.", "The easiest direction is c. Spins along b cost 1.25 meV per magnetic atom more, and along a, the hardest, 1.48. The barrier between the first two is K = 7.83 MJ/m³, to within about 0.28 from the k-points and how they are summed.", "In meV per magnetic atom, the energy along b less that along c is made of +1.20 from spin–orbit coupling in second variation with smearing, +0.08 from removing the smearing and −0.03 from the dipolar fields between the atoms (without a sample's shape). Half the change in each element's spin–orbit energy is Co −0.82, Ir +2.04. That splits what two elements cause together equally between them, and would add up to the first part if second order were exact.", "Orbital moments are means over a site's atoms, projected on orthogonalised (Löwdin) atomic orbitals, in second variation, and positive where parallel to the atom's spin.", "The dipolar part is summed over the spin density of the run without spin–orbit coupling. It leaves out each atom's field on itself, taking an atom to be all the points that lie nearest to it.", "In its projected form, r²SCAN sees the spin density only along the direction that is being tested, so a tilt of the spins away from that direction has no exchange field.", "The finest k-mesh has 23,814 points. The directions' energies are summed on it by tetrahedra, which have no smearing but converge more slowly with the k-mesh. The density, the spin and orbital moments and the elements' shares have a Gaussian smearing of 0.1 eV. The PAW data and the cutoff, of 627 eV, are the defaults of the DFT code.", "The remaining notes are on the crystal's structure and ground state.", "Another structure of this formula, one from the Materials Project in space group P-6m2, lies 18 meV per atom below the crystal."]}, "run_times": {"this_property": ["r²SCAN single point (4 atoms, 882 k-points, spin-polarised): 51 s on 4 vCPUs (Intel Xeon).", "NumPy and SciPy, dipolar sum over the spin density: 4 s on 4 vCPUs (Intel Xeon).", "r²SCAN single point with force-theorem magnetic anisotropy, continued from the converged state, 2 runs (4 atoms, 882 k-points, spin-polarised): 7.7 min (7,056-point k-mesh for the non-self-consistent bands) and 14 min (23,814-point k-mesh for the non-self-consistent bands) on 4 vCPUs (Intel Xeon).", "Together these used 91 vCPU-minutes."]}}